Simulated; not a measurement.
{"formula": "Li6NI2Br", "space_group": "I4/m", "property": "electric field gradients and quadrupole couplings", "method": {"name": "r²SCAN", "program": "dft", "known_error": "These runs use's own PAW data, which differ from the ground state's."}, "notes": ["The gradients are for atoms at rest. Vzz is the tensor's principal value of largest size. A coupling is the size of eQVzz/h, for the isotope's tabulated quadrupole moment Q (Stone, IAEA, INDC(NDS)-0833, 2021). A site's number counts its element's sites in the structure's order.", "Spin–orbit coupling is left out, which can move the gradients at and beside I. In our tests it moved some heavy elements' by next to nothing, and Bi's in Bi₂Se₃ by over half.", "The remaining notes are on the crystal's structure and ground state.", "The gap in r²SCAN is typically 20 to 30% too narrow, by our tests."], "caution": "The crystal's structure or ground state is in some doubt; see the notes after the results.", "structure": {"cell": {"a": 6.525, "c": 9.29}, "sites": [["Li", "4e", 0, 0, 0.2071], ["Li", "8h", 0.147, 0.2558, 0], ["N", "2a", 0, 0, 0], ["I", "4d", 0, 0.5, 0.25], ["Br", "2b", 0, 0, 0.5]], "relaxed_in": "r²SCAN", "starting_structure": "a calculated one, made by putting other elements into a structure from the Materials Project or the Crystallography Open Database and relaxing it with the learned potential PET-OMat"}, "values": {"sites": {"Li1": {"Vzz_1e21_V_per_m2": -0.4, "asymmetry": 0.0, "isotope": "7Li", "quadrupole_coupling_size_MHz": 0.389, "highest_NQR_line_MHz": 0.195}, "Li2": {"Vzz_1e21_V_per_m2": -0.38, "asymmetry": 0.08, "isotope": "7Li", "quadrupole_coupling_size_MHz": 0.372, "highest_NQR_line_MHz": 0.186}, "N": {"Vzz_1e21_V_per_m2": -0.35, "asymmetry": 0.0, "isotope": "14N", "quadrupole_coupling_size_MHz": 0.171, "highest_NQR_line_MHz": 0.128}, "I": {"Vzz_1e21_V_per_m2": 4.48, "asymmetry": 0.0, "isotope": "127I", "quadrupole_coupling_size_MHz": 74.4, "highest_NQR_line_MHz": 22.3}, "Br": {"Vzz_1e21_V_per_m2": 0.055, "asymmetry": 0.0, "Vzz_axis": "along c (towards a neighbouring Li)", "isotope": "79Br", "quadrupole_coupling_size_MHz": 0.413, "highest_NQR_line_MHz": 0.206}}}, "ground_state": {"method": "r²SCAN", "program": "dft", "energy_above_hull_meV_per_atom": 10, "magnetic_order": "none"}, "notes_on_the_results": {"notes": ["By Löwdin's projections in the DFT code, Br's p orbital along the axis of Vzz holds 1.90 electrons, and the two across it 1.90 each on average. These counts move charge from anions to cations, so they compare only between sites with like neighbours, and to about 0.03 electron. In our tests an imbalance of under 0.2 electron followed the gradient poorly.", "The remaining notes are on the crystal's structure and ground state.", "The crystal's relaxation began in space group C2/m with 10 atoms in the primitive cell, and ended within 0.03 Å of the higher symmetry of space group I4/m.", "The competing phase LiI in space group P6_3mc has its ions in tetrahedra, and isn't the usual form, which is rock salt."]}, "run_times": {"this_property": ["r²SCAN single point with electric field gradients (10 atoms, 192 k-points): 13 s on 4 vCPUs (Intel Xeon).", "r²SCAN single point (10 atoms, 192 k-points): 27 s on 4 vCPUs (Intel Xeon).", "Together these used 2.7 vCPU-minutes."]}}